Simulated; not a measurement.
{"formula": "Ba3F8", "space_group": "Cm", "property": "effective masses", "method": {"name": "r²SCAN without spin–orbit coupling or phonons, as the bare bands' conductivity masses, averaged over each edge's carriers at 300 K", "program": "The DFT code and BoltzTraP2 26.3.1", "known_error": "We have no test on magnets or on bands as narrow as its electrons' and holes', whose masses depend strongly on the functional, and whose real carriers often hop as small polarons."}, "notes": ["A carrier's mass is the harmonic mean over directions.", "The distance to the next band is the least at one k-point, among the states within 0.1 eV of the edge.", "A density-of-states mass is that of one band with both spins which would hold as many carriers.", "The moments are held in their order, which a real crystal may have lost at 300 K. Another order, even of nearly the same energy, can halve or double a heavy mass.", "Values are capped at 50 mₑ. A heavier mass is only rough, and the interpolation's noise can make it far too light.", "Coordinates of k are in the reciprocal axes of the conventional cell.", "The remaining notes are on the crystal's structure and ground state.", "Where the moments lie on non-metals, the gap in r²SCAN can be far narrower than a hybrid functional's.", "r²SCAN can choose the wrong magnetic order, or give one to a crystal that really has none."], "caution": "Some of these results are doubtful; see the notes after them.", "values": {"electron_mass_mₑ": 33, "electron_masses_by_direction_mₑ": {"at 4° from a": 17, "along b": 40, "at 4° from the normal to the ab plane": "over 50"}, "electron_density_of_states_mass_mₑ": 15, "effective_density_of_conduction_states_at_300_K_per_cm3": 1.4e+21, "conduction_bottom_at": "zone-boundary point k = (0, 1, 0)", "distance_to_the_next_conduction_band_of_its_spin_eV": 0.0, "distance_to_the_conduction_bottom_of_the_other_spin_eV": "over 5", "hole_mass_mₑ": 11, "hole_masses_by_direction_mₑ": {"along a": 8.3, "along b": 9.8, "normal to the ab plane": 26}, "hole_density_of_states_mass_mₑ": 10, "effective_density_of_valence_states_at_300_K_per_cm3": 8.1e+20, "valence_top_at": "zone-boundary point k = (0, 1, 0)", "distance_to_the_next_valence_band_of_its_spin_eV": 0.02, "distance_to_the_valence_top_of_the_other_spin_eV": 0.06}, "structure": {"cell": {"a": 7.738, "b": 11.626, "c": 4.328, "beta": 94.58}, "sites": [["Ba", "2a", 0, 0, 0], ["Ba", "4b", 0.0308, 0.3181, 0.4941], ["F", "2a", 0.4301, 0, 0.1047], ["F", "2a", 0.6386, 0, 0.8808], ["F", "4b", 0.1124, 0.2192, 0.0089], ["F", "4b", 0.2144, 0.0832, 0.5301], ["F", "4b", 0.3554, 0.3732, 0.4862]], "relaxed_in": "r²SCAN", "starting_structure": "a calculated one from the Alexandria database"}, "ground_state": {"method": "r²SCAN", "program": "dft", "energy_above_hull_meV_per_atom": 74, "magnetic_order": "ferromagnetic", "kind_of_order_is_decided_in_this_method": false}, "notes_on_the_results": {"notes": ["Electrons, whose edge lies at the zone-boundary point k = (0, 1, 0): 17.3 mₑ at 4° from a, 40.0 along b and 110 at 4° from the normal to the ab plane, with a harmonic mean of 32.6. Their density-of-states mass, that of one band with both spins which would hold as many carriers as all their valleys do, is 14.6 mₑ. At the edge's own wavevector, the next band of its spin lies 0.11 eV higher. Among the states within 0.1 eV of the edge, that vertical distance falls to zero. The other spin's edge lies about 6.18 eV higher.", "The gap of these bands, 1.50 eV, is well under HSE06's, 3.24, so their edges may be other states than the real ones, or have other shapes.", "The remaining notes are on the crystal's structure and ground state.", "The magnetic order is undecided, since the lowest states are too close to rank with confidence."]}, "run_times": {"this_property": ["r²SCAN single point with band energies, 5 runs (11 atoms, 200 k-points, spin-polarised): from 15 s (bands at 1 k-point) to 41 s (bands at 320 k-points) on 16 vCPUs (AMD EPYC), summing to 2.6 min.", "BoltzTraP2, band interpolation and Boltzmann transport (11 atoms, 17 bands, 344 irreducible k-points): 10 s on 4 vCPUs (AMD EPYC).", "Together these used 42 vCPU-minutes."]}}